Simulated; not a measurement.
{"formula": "PtAgAu2", "space_group": "P4/mmm", "property": "orbital make-up of the electronic states", "method": {"name": "r²SCAN, with Löwdin's projections of the states", "program": "our DFT code", "known_error": "In our tests on 61 crystals, our DFT code and VASP agreed within 0.05 eV on a centre and 1 point on a share nine times in ten, but another choice of orbitals often changes a share by 10 to 60% of itself, and typically moves a centre by 0.1 eV, or by 0.3 for an early metal's d and 0.7 for a metal's p."}, "notes": ["Our DFT code projects the states on free atoms' orbitals, made orthogonal by Löwdin's method, and our own script averages over energy, so counts and shares are approximate.", "A shell's centre is the mean energy of the middle 80% of its filled states, over all its element's atoms, and its marks are the means around their 10% and 90% points. Its count includes its share of the bonds, so a formally empty shell has one too.", "Energies are from the Fermi level, and states are counted down to −12 eV. A shell may have gaps between its marks, so its centre is a mean and needn't be a level. Weight in a distant band can pull a mark far out, and the centre too.", "Densities of states are of both spins, and are converged to about 5%, except beside narrow peaks and in dips. Those at the Fermi level are averaged over about 0.1 eV, so beside a steep edge they take in its tail.", "These states are calculated without spin–orbit coupling, which would split Au 5d and Pt 5d."], "caution": "Some of these results are doubtful; see the notes after them.", "structure": {"cell": {"a": 2.852, "c": 8.255}, "sites": [["Pt", "1a", 0, 0, 0], ["Ag", "1b", 0, 0, 0.5], ["Au", "2h", 0.5, 0.5, 0.2451]], "relaxed_in": "r²SCAN", "starting_structure": "a calculated one from the Alexandria database"}, "values": {"filled_shells": {"Pt 5d": {"electrons_per_atom": 9.2, "centre_eV": -2.54, "lower_mark_eV": -5.6, "upper_mark_eV": -0.7}, "Ag 4d": {"electrons_per_atom": 9.9, "centre_eV": -4.59, "lower_mark_eV": -6.2, "upper_mark_eV": -2.9}, "Au 5d": {"electrons_per_atom": 9.7, "centre_eV": -4.32, "lower_mark_eV": -6.2, "upper_mark_eV": -2.0}}, "states_at_the_fermi_level_per_eV_per_atom": 0.39, "mean_states_per_eV_per_atom_in_ranges_from_the_fermi_level": {"−1.5 to 0 eV": 0.87, "−0.3 to 0 eV": 0.39, "0 to 0.3 eV": 0.37, "0 to 1.5 eV": 0.28}, "shares_at_the_fermi_level_percent": {"Pt 5d": 36, "Au 5d": 18, "Ag 4d": 2, "the rest": 43}, "states_at_the_fermi_level_per_eV_per_atom_of_its_element": {"Pt 5d": 0.56, "Ag 4d": 0.038, "Au 5d": 0.14}}, "ground_state": {"method": "r²SCAN", "program": "our DFT code", "energy_above_hull_meV_per_atom": 38, "magnetic_order": "none"}, "notes_on_the_results": {"notes": ["Within 1.5 eV of the Fermi level the density of states, per eV and atom and averaged over about 0.1 eV, is highest (1.25) at −1.25 eV. Within 1.5 eV of the Fermi level it is lowest (0.23) at +1.30 eV.", "The rest of the states lies in shells that aren't named, such as most elements' outer s, or in no orbital, as between the atoms. At the Fermi level it is so large that the named shells are a poor description. Most metals' empty p shells aren't projected on, so their neighbours' counts and shares take in part of that weight."]}, "run_times": {"this_property": ["Our DFT code, r²SCAN single point with density of states (4 atoms, 720 k-points, 4,232-point k-mesh for the density of states): 45 s on 4 vCPUs (Intel Xeon)."]}}